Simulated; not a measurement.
{"formula": "Mg3Ag2Zn", "space_group": "P4/mmm", "property": "plasma frequency and Fermi velocity", "method": {"name": "r²SCAN", "program": "The DFT code and BoltzTraP2 26.3.1", "known_error": "In our tests on 28 metals, its plasma frequencies missed the measured ones by 13% in the median and were mostly too high, most of all in the magnets Fe and FeSn, at 1.7 and 2.6 times the measured."}, "notes": ["BoltzTraP2 interpolated the bands from 2940 irreducible k-points. The sums over the Fermi surface are at 300 K, without spin–orbit coupling. The plasma frequency is Drude's, unscreened. All electrons are taken to have one mean free path λ, which isn't calculated. Correlations that make electrons heavier are left out."], "structure": {"cell": {"a": 3.307, "c": 9.761}, "sites": [["Mg", "1a", 0, 0, 0], ["Mg", "2g", 0, 0, 0.3348], ["Ag", "2h", 0.5, 0.5, 0.1686], ["Zn", "1d", 0.5, 0.5, 0.5]], "relaxed_in": "r²SCAN", "starting_structure": "a calculated one from the Alexandria database"}, "values": {"plasma_frequency_eV": 7.69, "rms_fermi_velocity_1e5_m_per_s": 12.2, "resistivity_times_mean_free_path_1e-16_ohm_m2": 10.6, "lowest_plasma_frequency_eV": 7.3, "highest_plasma_frequency_eV": 7.87, "resistivity_times_mean_free_path_along_best_axis_1e-16_ohm_m2": 10.1, "resistivity_times_mean_free_path_along_worst_axis_1e-16_ohm_m2": 11.8}, "ground_state": {"method": "r²SCAN", "program": "dft", "energy_above_hull_meV_per_atom": 20, "magnetic_order": "none"}, "notes_on_the_results": {"notes": ["The plasma frequency is 7.87 eV in the ab plane and 7.30 along c, with a root mean square of 7.69. On their own k-mesh, these sums have 0.27 states per eV and atom at the Fermi level.", "The resistivity times λ is 10.1 × 10⁻¹⁶ Ω m² in the ab plane and 11.8 along c, with a harmonic mean of 10.6."]}, "run_times": {"this_property": ["r²SCAN single point with band energies, 6 runs (6 atoms, 392 k-points): from 11 s (bands at 84 k-points) to 23 s (bands at 320 k-points) on 4 vCPUs (AMD EPYC), summing to 1.9 min.", "r²SCAN single point with band energies, 4 runs (6 atoms, 392 k-points): from 10 s (bands at 462 k-points) to 19 s (bands at 1,470 k-points) on 16 vCPUs (AMD EPYC), summing to 53 s.", "BoltzTraP2, band interpolation and Boltzmann transport, 5 runs (6 atoms, 4 bands): from 9 s (84 irreducible k-points) to 74 s (2,940 irreducible k-points) on 4 vCPUs (AMD EPYC), summing to 2.0 min.", "Together these used 30 vCPU-minutes."]}}